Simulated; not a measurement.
{"film": "amorphous In–Ga–Zn oxide (In:Ga:Zn = 1:3:2)", "defect": "one F in place of an O", "series": "F atoms in place of O in amorphous In–Ga–Zn oxide (In:Ga:Zn = 1:3:2), from site to site", "method": "Plane-wave PAW DFT in our DFT code, at the one k-point (¼, ¼, ¼) and at the film's own fixed lattice. r²SCAN found the structures, with the middle of a smooth cutoff at 330 eV in the searches and then at 540 eV. HSE06, DD-PBE0 and HISS are single points at those structures, at 510 eV. DD-PBE0 has 1/ε∞ = 0.294 of exact exchange, by the film's calculated ε∞, and HISS is a double range-separated hybrid. An even number of electrons was relaxed without spin, and then tested for a lower magnetic state in r²SCAN, but not in the hybrids. \"HSE06, relaxed\" is no single point, but has each structure converged again in HSE06. At each charge DFT relaxed starting structures about the site. Where a first round of those gave a form of the wanted sort, with an even number of electrons, a learned potential proposed more. The lowest form of that sort was taken, which needn't be the lowest in the cell. Where hops were searched, it then settled, step by step, into any lower minimum that it reaches with its charge kept, either over less than 0.2 eV or, if that minimum is no hop away, by a way no higher than its lowest hop. The film wasn't annealed about it. At +1 it's the ion F⁻ at the chosen O's site, or within 2.5 Å of it. At −1, r²SCAN searched for a form that traps two further electrons on metals, of which one lies within 4.2 Å of that site or of the ion. Where there is none, or the level (+1/−1) lies over the conduction edge, it's a shallow donor as far as this search shows, and any such trap is at most metastable. Its starts had the ion at or beside its site, so that form and level are for an ion that has had no time to diffuse away. Parting into a neutral vacancy and a distant ion is often lower, and is estimated apart, where both were calculated. That adds the vacancy's formation energy to that of the added ion that is its cell's lowest in r²SCAN, with no interaction or barrier. Charge 0 wasn't searched, since all three traps of one electron that we tested gave it to the band in a larger cell. A formation energy has the Fermi level at the same method's conduction edge, counts F from ½F₂ and O from ½O₂ at rest, and has Kumagai and Oba's correction for a charge's images. A level (q/q′) is the Fermi level at which those charges' lowest forms tie. Unless they say otherwise, levels are counted from the same method's conduction edge in the perfect cell, with its atoms at rest, so a positive one is in the band. The valence edge is that cell's highest filled level, and a level under it means that the holes would rather be in the band. Two charges' forms may lie at different places, and what is calculated from both then includes the energy of that move. The edges are from a 2×2×2 mesh through Γ. Electrons that spread over more than a quarter of the atoms are the band's, and give no value. Atoms' charges and spins, lengths and harmonic wavenumbers are r²SCAN's, the last with all but the defect's own atoms held. A free energy adds the ideal gases, those atoms' modes and an O₂'s spin states, less the chosen O's three modes for each O of the film that those atoms include or replace, and no other change in the film's vibrations or edges. To see whether the glass itself had relaxed, each of r²SCAN's forms was undone and relaxed, which can miss a gain. A form one hop away wasn't, and may include one. It's the end of a hop that was recorded, and others may end lower. In, Ga and Zn count as bonded to O, F or N within 2.65, 2.35 and 2.5 Å, and to Cl within 0.35 more. Two anions are bonded within 2.1 Å, or 2.3 with Cl. A metal's count of O leaves out an added O₂. Its bond to O is broken or made if it passes that length by 0.15 Å on both sides. Coordinates are in Å from the middle of the defect's anions, or from the O that has most of a lone hole, as are a form's distances to the chosen site and to other forms. The film's change leaves out any atom that is added or taken out, with its bonds.", "film's_making": "The film is modelled by 8 cubic, periodic and stoichiometric cells of 168 atoms, with no surface and no hydrogen of their own. A learned potential cooled each from a melt, at 10 K/ps from 1,900 to 700 K, at no pressure. r²SCAN relaxed the cells to zero pressure, though a cube keeps a shear stress of about 1 GPa, and aged them: it put a vacancy (neutral, and +2) or a proton at each O, or a hydride beside each metal atom, relaxed, undid that and relaxed again, and kept any form that was over 0.04 eV lower with no O–O or metal–metal bond. A wider search can still find lower ones. A sputtered or ALD film isn't made so, and its structure may differ.", "known_errors": "At 30 sites of ten such defects in three compositions, r²SCAN's search was repeated with up to twice the starts and other random shakes. Of their 55 forms, 51 kept their energy within 0.05 eV. The other four differed by 0.3 to 0.5 eV (20 to 35% of r²SCAN's mean gap), two each way, so a search can miss a lower form. The two that fell were among the five traps beside F or Cl, so the level (+1/−1) may well be too high, there by 0.15 eV. In cells four times as large, relaxed again in r²SCAN at the lower cutoff and with no new search, 55 formation energies moved by 0.13 eV, and 39 levels by 0.12 (root mean squares; both about 9% of that gap). Those of charged added O, of two holes and of two trapped electrons moved by up to 0.5. At the same structures, 16 r²SCAN levels differed in VASP by 0.04 eV, and 47 formation energies by 0.08 (root mean squares; 3 and 6% of that gap). From each method's conduction edge, 27 two-electron levels of added O, and of N, F or Cl in an O's place, lay on average 0.60 eV higher in r²SCAN than in the RPA with G₀W₀'s edge, and 0.42 higher in HSE06 (20 and 14% of G₀W₀'s gap). DD-PBE0's and HISS's differed from the RPA's by 2 and 4% of it (root mean squares).", "lab_check": "No energy or level of this defect in an amorphous film was compared with a measurement, so those and their trends with composition are unchecked. In crystals, the enthalpies of making ZnF₂ and GaF₃ from their metals' oxides and F₂, with O₂ given off, were compared with measured ones, at 298 K and with r²SCAN's harmonic modes. HSE06's were 2.5% off (0.05 eV for each F; a root mean square), within our bar of 0.2 eV, r²SCAN's and DD-PBE0's 3%, and HISS's 6%. In crystalline In₂O₃ and ZnO, r²SCAN's search found no form that traps further electrons. That agrees with measured films of In₂O₃ and (Mg,Zn)O, in which F is a shallow donor, though most of their F gives no carrier. HSE06's gap of amorphous InGaZnO₄ is 21% under measured ones, and DD-PBE0's and HISS's are 8 to 9% over.", "cell": {"atoms": "In12 Ga36 Zn24 O96", "side_Å": 12.81, "film's_density_g/cm³": 5.48}, "site": "cell 2, site 167 (InGaZn), an O that was chosen at random, apart from its cell's others", "that_O_in_the_perfect_film": {"its_metals_(and_how_many_O_each_has)": "Ga at 1.84 Å (4 O), Zn at 1.89 Å (4 O), In at 2.16 Å (5 O)", "Bader_charge_e": -1.29, "electron's_potential_energy_over_the_mean_at_O_eV": 0.15, "atoms_within_3.5_Å_of_it_xyz": "O 0.00 0.00 0.00; Ga -1.71 0.65 -0.12; Zn 0.23 -1.77 -0.63; In 1.64 0.89 1.08; O -1.51 2.28 0.81; O 0.39 0.69 2.79; O -2.80 -0.89 0.25; O 1.74 -2.43 0.39; O -2.30 0.79 -1.87; O 2.53 1.69 -0.62; Zn 0.04 -1.25 2.98; O 0.60 -2.18 -2.63"}, "cell's_gap_eV": {"r²SCAN": 1.63, "HSE06": 2.78, "DD-PBE0": 3.92, "HISS": 3.7, "HSE06, relaxed": 2.83}, "calculated_static_permittivity_in_the_correction": 11.3, "charges": [{"charge": "+1", "starting_structures": "26, of which 1 went to another place or bonding", "it_is": "a fluoride ion", "its_anions": [{"atom": "F", "its_metals_(and_how_many_O_each_has)": "Zn at 1.94 Å (3 O), In at 2.29 Å (4 O)", "Bader_charge_e": -0.78}], "from_the_chosen_site_Å": 0.03, "film's_change": {"furthest_move": "Ga by 0.67 Å", "move_over_0.5_Å": "1 Ga", "bonds_made": "1 Ga–O"}, "atoms_within_3.5_Å_xyz": "F 0.00 0.00 0.00; Zn 0.18 -1.83 -0.61; In 1.75 0.95 1.13; Ga -2.33 0.83 -0.01; O -1.41 2.22 0.83; O 0.45 0.66 2.75; O 1.70 -2.38 0.41; O -2.78 -0.99 0.25; O -2.35 0.79 -1.85; O 2.56 1.64 -0.62; Zn 0.09 -1.29 2.98; O 0.54 -2.17 -2.60", "its_own_atoms'_wavenumbers_cm⁻¹": [390, 207, 154], "formation_energy_eV": {"r²SCAN": -0.85, "HSE06": -0.59, "DD-PBE0": -0.11, "HISS": -0.15, "HSE06, relaxed": -0.56}, "of_which_the_images'_correction_in_r²SCAN_eV": 0.12, "to_add_for_a_free_energy_eV": {"against": "1 bar of F₂ and 0.2 bar of O₂", "100 °C": -0.08, "250 °C": -0.11, "400 °C": -0.14}}, {"charge": "−1", "starting_structures": "49, of which 18 shared their charge with a band, or had no bond to hold it", "it_is": "a fluoride ion, with two electrons trapped near it", "its_anions": [{"atom": "F", "its_metals_(and_how_many_O_each_has)": "Ga at 1.94 Å (5 O), Zn at 2.10 Å (3 O)", "Bader_charge_e": -0.81}], "trapped_electrons": {"of_the_highest_filled_level": "Ga with 3 O has 21% (and gains 0.72 e), Zn with 3 O has 20% (and gains 0.47 e)", "closest_of_those_metals": "Ga–Zn at 2.47 Å, against 3.15 in the perfect film"}, "from_the_chosen_site_Å": 3.39, "film's_change": {"furthest_move": "O by 0.80 Å", "move_over_0.5_Å": "2 O and 1 Zn", "bonds_broken": "1 In–O and 3 Zn–O", "bonds_made": "2 Ga–O and 2 Zn–O"}, "atoms_within_3.5_Å_xyz": "F 0.00 0.00 0.00; Ga -0.46 0.88 1.67; Zn 0.86 1.15 -1.53; Ga -2.43 -0.55 -0.67; O -2.48 0.79 0.65; O -0.35 2.60 0.94; O -0.96 -0.77 2.51; O 2.29 1.73 -0.38; O -1.90 -2.19 -0.11; O 1.50 0.86 2.38; O -1.76 -0.28 -2.36; Ga -0.97 -2.44 1.52; Ga 2.80 0.70 1.02; O 1.39 -0.26 -2.72; O -0.44 2.48 -2.04; O 2.90 -1.17 1.12; Zn -1.77 2.82 -0.40", "its_own_atoms'_wavenumbers_cm⁻¹": [385, 280, 189], "trapped_electrons'_Kohn–Sham_level_from_the_conduction_edge_eV": {"r²SCAN": -1.07, "HSE06": -1.77, "DD-PBE0": -2.79, "HISS": -2.38, "HSE06, relaxed": -1.75}, "formation_energy_eV": {"r²SCAN": 0.15, "HSE06": 0.08, "DD-PBE0": -0.31, "HISS": 0.11, "HSE06, relaxed": 0.04}, "of_which_the_images'_correction_in_r²SCAN_eV": 0.08, "to_add_for_a_free_energy_eV": {"against": "1 bar of F₂ and 0.2 bar of O₂", "100 °C": -0.06}}], "between_the_charges'_forms_in_r²SCAN_Å": {"+1 and −1": 3.4}, "levels_from_the_conduction_edge_eV": {"(+1/−1)": {"r²SCAN": 0.5, "HSE06": 0.33, "DD-PBE0": -0.1, "HISS": 0.13, "HSE06, relaxed": 0.3}}, "stablest_of_these_charges_at_the_conduction_edge,_before_any_hop": {"r²SCAN": "+1", "HSE06": "+1", "DD-PBE0": "−1", "HISS": "+1", "HSE06, relaxed": "+1"}, "those_methods_agree_on_it": false, "notes": ["At charge −1 the ion lies 3.4 Å from its site, so that form may be better seen as an added ion near a neutral vacancy.", "In r²SCAN, HSE06, HISS and relaxed HSE06 it's a shallow donor here, unless the ion can leave its site behind, and this form at −1 is at most metastable."], "note_on_the_runs": "A run of rough relaxations has up to four, with the time of all and the steps of the longest.", "run_times": ["rough r²SCAN relaxations of a search, in our DFT code, 31 runs (168 atoms): 112 to 2,866 s each on 4 vCPUs (AMD EPYC, Intel Xeon).", "relaxations with a learned potential, and not DFT (168 atoms): 6 s on one shared H100.", "r²SCAN relaxation and single point, in our DFT code, 3 runs (168 atoms): 168 to 373 s each on 8 vCPUs (AMD EPYC, Intel Xeon).", "single points in HSE06, DD-PBE0, HISS, with the search for lower states, in our DFT code, 2 runs (168 atoms): 45 to 50 s each on one H100.", "HSE06 relaxation and single point, in our DFT code, 3 runs (168 atoms): 20 to 34 s each on one H100.", "r²SCAN force constants by finite differences, in our DFT code, 3 runs (168 atoms): 218 to 491 s each on 8 vCPUs (AMD EPYC, Intel Xeon).", "the molecule F₂ in each method, with its modes, in our DFT code (2 atoms): 341 s on 8 vCPUs (Intel Xeon).", "the molecule O₂ in each method, in our DFT code (2 atoms): 68 s on one H200.", "rough r²SCAN relaxations of a search, in our DFT code (168 atoms): 31 s on 8 vCPUs (AMD EPYC).", "single points in HSE06, DD-PBE0, HISS, with the search for lower states, in our DFT code (168 atoms): 41 s on one H200.", "single points in r²SCAN, HSE06, DD-PBE0, HISS, with the search for lower states, in our DFT code (168 atoms): 127 s on one H200.", "single points in HSE06, with the search for lower states, in our DFT code (168 atoms): 43 s on one H200."]}